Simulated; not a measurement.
{"film": "amorphous ZrSiO₄", "gas": "Ne", "method": "Plane-wave PAW DFT in VASP 6.6.1, at Γ, in fixed periodic cells with one neutral molecule or atom of the gas. The learned potential PET-MAD-S 1.6, with D3, proposed the sites and paths, and chose the optimiser's steps. Any structure here was then relaxed on r²SCAN+rVV10's own forces, with a cutoff of 400 eV and VASP's standard PAW datasets for most non-metals. Those settings also gave the vibrations, and leave multiple bonds such as N₂'s about 1% too long. Energies are single points at those structures, with more accurate datasets and a cutoff of 600 eV, in r²SCAN+rVV10, rev-vdW-DF2, PBE0-D3(BJ) and r²SCAN. The last lacks long-range dispersion, and any of them may prefer another site or path than the first's. Spin is assumed to be absent. Energies have no zero-point or thermal term, unless they say so.", "cells": "The film is modelled by 6 periodic cells, with no surface, which were chosen from 8 for a low energy, a wide gap and few dangling bonds. First the learned potential PET-MAD-S 1.6 quenched them from the melt at a median of about 70 K/ps, with springs to keep hot anions from pairing. r²SCAN, in an earlier build of our DFT code, then aged each by keeping whichever of over 100 local disturbances lowered it, and r²SCAN+rVV10 relaxed it to zero stress. This case tried 5 of them, with their atoms relaxed again in VASP.", "check_against_measurements": "This case has no verdict of its own. r²SCAN+rVV10's medians, with zero-point energy, were compared with measurements by marks that were set beforehand. Plain, melt-quenched amorphous SiO₂ passes, against silica glass. For He, Ne, H₂, O₂, Ar and N₂ the barriers to diffusion are off by 0.11 eV (14%) on average, and the permeabilities, at 200 to 1,000 °C, by a factor of 5. With Kr too, the permeabilities' activation energies are off by 0.16 eV (19%). Ar's barriers are too high, and O₂'s and N₂'s too low. SiO₂ of ordinary density that was built by bond switching is too open: its permeabilities are about 30 times too high, and their activation energies just miss their mark of 25%. A looser set of four barriers to diffusion, whose real films may differ from these cells, is off by 44%, and misses its mark of 35%. He's in amorphous ZrSiO₄ is within 1%, and water's is too low by under 10% in SiO₂ and by about a quarter in porous SiCOH, but H₂'s in hydrogenated carbon is six times too high. Against membranes that probably have pores or defects, with no mark, the activation energies of He and H₂ in SiC:H are six to eight times too high, and in the most methylated SiCOH, He's is about 20% too high and CO₂'s a third of the measured one. So a deposited film may pass a gas far more easily than these cells do.", "known_errors": "These are of the barrier to permeation in r²SCAN+rVV10, with percentages of the values' mean size. A case's cells scatter by 0.42 eV (37%) on average, as a standard deviation, so a median of five is itself rough. In cells of 22 films, nearly all of light elements, eight k-points or single points in a second code (our DFT code) each moved it by under 0.01 eV (under 1%) on average. Relaxing at the final settings moved it by 0.02 eV (1%), mostly through one cell that fell by a fifth. In the learned potential, eight copies of the cell with one molecule lowered it by 0.04 eV (3%) on average, and by up to 0.12 eV, in the 20 that converged. A harder search from another seed gave the same value, to 0.03 eV, in 24 of 28 cells, a lower one in two, a higher one in one, and no path in one. ", "film_alone": {"atoms_in_a_cell": {"O": 72, "Si": 18, "Zr": 18}, "density_g_per_cm3": 3.84, "median_gap_at_Γ_eV": {"r²SCAN+rVV10": 4.34, "rev-vdW-DF2": 3.85, "PBE0-D3(BJ)": 6.26, "r²SCAN": 4.35}}, "definitions": "A cell's path is the lowest that was found on which the gas can go on without end, in any one direction, through the periodic film. A window is a narrow place between two voids, and a top is a maximum of the energy along a path. The barrier to permeation is the highest top's energy minus the free gas's, and is negative where the whole path lies below that. The barrier to diffusion is that top's energy minus the cell's lowest site's, for a gas that has come to equilibrium among the sites. The gas has to stay whole, with no new covalent bond, though it may bind to a metal's ion, and H₂O, NH₃, HF and H₂ to any cation. Nothing here includes pinholes, cracks, grain boundaries, pores wider than a cell or transport after a reaction, any of which can carry far more in a real film. The potential searched the windows, dropping any hop in which the gas reacts, and it alone shows that a path joins up. DFT converged those of its tops that could be the highest, and their rivals, and then relaxed to both sides of the highest. A ring is a loop of the film's bonds at that top. The gas is followed in straight lines from the top to the minima on both sides, and may cross the smallest ring well before or after the top, which counts only if that ring is still whole. A larger ring is also named if one was found around the gas at the top. A top's lowest vibration is taken for the one along the path, and is left out. The gas's vibrations are harmonic, with the film held. One whose force constant is negative or under 0.05 eV/Å² is listed as soft, and is raised to that wherever it's used. The film's strain energy is that of its atoms as they stand, with the gas taken away, minus the relaxed film's. Two of the film's atoms count as bonded up to 0.33 Å beyond their covalent radii's sum, but not a metal to a metal, Si or Ge, nor two cations that only share an edge. A bond is listed as broken or made only if their distance also changes by more than 0.5 Å.", "cells_with_a_value": 5, "median_barrier_to_permeation_eV": {"r²SCAN+rVV10": 1.19, "rev-vdW-DF2": 1.4, "PBE0-D3(BJ)": 1.25, "r²SCAN": 1.31}, "methods_with_dispersion_agree_on_that": {"on_the_sign": true, "spread_eV": 0.21, "as_a_percent_of_r²SCAN+rVV10's": 18}, "median_barrier_to_diffusion_eV": {"r²SCAN+rVV10": 1.28, "rev-vdW-DF2": 1.35, "PBE0-D3(BJ)": 1.2, "r²SCAN": 1.27}, "r²SCAN+rVV10's_medians_with_the_gas's_zero-point_energy_eV": {"permeation": 1.22, "diffusion": 1.3}, "rough_permeability": {"about": "By transition-state theory at each cell's highest top alone: (kT/h) × (q_top/q_gas) × exp(−E/kT) × L²/(3V) ÷ RT. E is the barrier to permeation with no zero-point energy, L the path's repeat and V the cell's volume. q_top is the partition function of the gas's vibrations there, less the lowest, and q_gas the free ideal gas's in a unit volume, both from the bottoms of their wells. Every method takes r²SCAN+rVV10's vibrations. For a dilute gas, the flux through a film is this times the difference in pressure, divided by the thickness. It leaves out other paths and tops, tunnelling, the film's own motion and any change in the film on heating. It's therefore uncertain by a power of ten at best, and by many where the barrier is high, the film is cold or the cells differ.", "median_log10_of_mol_per_m_s_Pa": {"25 °C": {"r²SCAN+rVV10": -34.2, "rev-vdW-DF2": -37.8, "PBE0-D3(BJ)": -35.2, "r²SCAN": -36.3}, "200 °C": {"r²SCAN+rVV10": -26.6, "rev-vdW-DF2": -28.9, "PBE0-D3(BJ)": -27.3, "r²SCAN": -28.0}, "400 °C": {"r²SCAN+rVV10": -22.8, "rev-vdW-DF2": -24.4, "PBE0-D3(BJ)": -23.2, "r²SCAN": -23.7}, "900 °C": {"r²SCAN+rVV10": -18.9, "rev-vdW-DF2": -19.8, "PBE0-D3(BJ)": -19.1, "r²SCAN": -19.4}}, "r²SCAN+rVV10's_in_each_cell": {"25 °C": [-34.2, -34.8, -40.9, -26.4, -27.3], "200 °C": [-26.6, -27.1, -30.9, -21.8, -22.3], "400 °C": [-22.8, -23.1, -25.8, -19.4, -19.8], "900 °C": [-18.9, -19.2, -20.6, -17.0, -17.2]}}, "by_cell": {"cell 1": {"search": "The potential tried 72 windows and relaxed 19 hops among 23 sites, in 12,059 force calls. The path repeats after 16.2 Å. DFT was run at 2 of its 6 tops, and at 2 of rival paths.", "highest_top": {"energy_above_the_free_gas_eV": {"r²SCAN+rVV10": 1.19, "rev-vdW-DF2": 1.4, "PBE0-D3(BJ)": 1.25, "r²SCAN": 1.31}, "r²SCAN+rVV10": {"it_is": "a converged saddle", "zero-point_energy_above_the_free_gas's_eV": 0.04, "gas's_wavenumbers_per_cm": [240, 370], "nearest_contacts_Å": "Ne···O 2.29, Ne···O 2.33, Ne···O 2.34, Ne···O 2.42, Ne···Si 2.58, Ne···Si 2.63", "gas's_Bader_charge": -0.04, "from_its_centre_to_the_untouched_film's_nearest_atom_Å": 1.86, "film's_largest_move_Å": "O 0.48", "film's_strain_energy_eV": 0.49, "film's_bonds_changed": "none", "film's_atoms_within_4_Å_of_that_centre": "O -1.64 -1.46 -0.67; O 1.68 1.46 0.72; O -0.43 2.03 -1.10; O 0.59 -2.03 1.19; Si -0.72 -2.47 0.22; Si 0.92 2.44 -0.36; Zr 1.52 -0.26 2.21; O -0.21 0.29 3.02; Si -1.10 1.85 -2.56; O -2.22 0.75 -2.55; O -0.15 -3.44 -0.96; Zr -2.24 -1.24 -2.51; O -1.76 -2.81 1.42; O -0.47 -1.36 -3.46; O 0.57 3.63 0.73; O 2.01 2.93 -1.39; O 3.43 -0.63 1.72; O 2.41 -2.34 -2.02"}}, "barrier_to_diffusion_eV": {"r²SCAN+rVV10": 1.28, "rev-vdW-DF2": 1.35, "PBE0-D3(BJ)": 1.2, "r²SCAN": 1.27}, "the_step_across_that_top_in_r²SCAN+rVV10": {"gas's_move_Å": 4.6, "film's_largest_move_Å": 0.1, "smallest_ring_found_that_the_gas_passes_through": "Zr₂Si₃O₅", "top_above_the_minima_on_its_two_sides,_at_the_relaxations'_settings_eV": [1.28, 1.24]}}, "cell 2": {"search": "The potential tried 72 windows and relaxed 17 hops among 22 sites, in 11,313 force calls. The path repeats after 11.0 Å. DFT was run at 2 of its 6 tops, and at 0 of rival paths.", "highest_top": {"energy_above_the_free_gas_eV": {"r²SCAN+rVV10": 1.21, "rev-vdW-DF2": 1.43, "PBE0-D3(BJ)": 1.35, "r²SCAN": 1.35}, "r²SCAN+rVV10": {"it_is": "a converged saddle", "zero-point_energy_above_the_free_gas's_eV": 0.03, "gas's_wavenumbers_per_cm": [180, 360], "nearest_contacts_Å": "Ne···O 2.32, Ne···O 2.40, Ne···O 2.42, Ne···Si 2.48, Ne···O 2.49, Ne···Si 2.59", "gas's_Bader_charge": -0.04, "from_its_centre_to_the_untouched_film's_nearest_atom_Å": 1.61, "film's_largest_move_Å": "O 0.72", "film's_strain_energy_eV": 0.63, "film's_bonds_changed": "none", "film's_atoms_within_4_Å_of_that_centre": "O -1.07 0.69 -1.93; O 1.97 -0.47 1.28; O -0.42 -0.99 2.17; Si 0.84 0.04 2.33; O 0.57 -1.43 -1.96; Si -1.23 2.02 -1.06; O -1.92 1.89 0.43; O 0.29 1.57 2.21; Si -0.15 -0.27 -2.84; O 0.18 2.81 -1.06; Si 3.26 -0.72 0.37; O 0.66 -3.43 0.39; Zr -2.13 -2.00 2.02; O -3.38 -1.05 0.44; O 3.04 -2.00 -0.62; Zr 1.46 -3.08 -1.47; O 3.69 0.70 -0.25; O 0.94 0.57 -3.67; Zr -1.28 2.91 2.18; O 2.20 3.16 0.98"}}, "barrier_to_diffusion_eV": {"r²SCAN+rVV10": 1.37, "rev-vdW-DF2": 1.51, "PBE0-D3(BJ)": 1.42, "r²SCAN": 1.4}, "the_step_across_that_top_in_r²SCAN+rVV10": {"gas's_move_Å": 6.0, "film's_largest_move_Å": 0.2, "smallest_ring_found_that_the_gas_passes_through": "Zr₂Si₄O₆", "top_above_the_minima_on_its_two_sides,_at_the_relaxations'_settings_eV": [0.74, 1.2]}}, "cell 3": {"search": "The potential tried 72 windows and relaxed 27 hops among 26 sites, in 13,503 force calls. The path repeats after 19.7 Å. DFT was run at 4 of its 11 tops, and at 2 of rival paths.", "highest_top": {"energy_above_the_free_gas_eV": {"r²SCAN+rVV10": 1.58, "rev-vdW-DF2": 1.86, "PBE0-D3(BJ)": 1.66, "r²SCAN": 1.7}, "r²SCAN+rVV10": {"it_is": "a converged saddle", "zero-point_energy_above_the_free_gas's_eV": 0.05, "gas's_wavenumbers_per_cm": [340, 390], "nearest_contacts_Å": "Ne···O 2.25, Ne···O 2.29, Ne···O 2.31, Ne···O 2.31, Ne···O 2.36, Ne···Zr 2.46", "gas's_Bader_charge": -0.05, "from_its_centre_to_the_untouched_film's_nearest_atom_Å": 1.99, "film's_largest_move_Å": "O 0.48", "film's_strain_energy_eV": 0.43, "film's_bonds_changed": "none", "film's_atoms_within_4_Å_of_that_centre": "O -0.43 1.96 1.00; O 2.23 0.51 0.13; O 1.00 -2.03 0.45; O -1.62 -1.63 -0.24; O -1.77 1.03 -1.18; Zr -0.08 -2.00 -1.44; O 0.09 -0.27 -2.67; Si -1.88 1.94 0.19; Si -1.00 0.90 -2.57; Zr 1.84 1.21 1.92; O -0.69 -1.57 2.58; Si 0.19 -2.62 1.73; O 1.97 -1.84 -1.83; Zr 3.03 -1.29 -0.01; O -0.29 2.37 -2.87; Si -3.12 -2.05 0.12; O -3.30 1.64 0.83; Zr 0.32 3.78 0.29; O 2.90 -0.62 2.38; O 2.21 1.51 -2.77; O 0.93 0.76 3.68; O -1.67 3.46 -0.46; O -2.12 0.59 3.28"}}, "barrier_to_diffusion_eV": {"r²SCAN+rVV10": 1.61, "rev-vdW-DF2": 1.75, "PBE0-D3(BJ)": 1.56, "r²SCAN": 1.6}, "the_step_across_that_top_in_r²SCAN+rVV10": {"gas's_move_Å": 2.5, "film's_largest_move_Å": 0.5, "smallest_ring_found_that_the_gas_passes_through": "Zr₃Si₂O₅", "top_above_the_minima_on_its_two_sides,_at_the_relaxations'_settings_eV": [0.17, 0.4]}}, "cell 4": {"search": "The potential tried 75 windows and relaxed 34 hops among 26 sites, in 18,563 force calls. The path repeats after 11.2 Å. DFT was run at 4 of its 4 tops, and at 4 of rival paths.", "highest_top": {"energy_above_the_free_gas_eV": {"r²SCAN+rVV10": 0.72, "rev-vdW-DF2": 0.9, "PBE0-D3(BJ)": 1.02, "r²SCAN": 0.9}, "r²SCAN+rVV10": {"it_is": "a converged saddle", "zero-point_energy_above_the_free_gas's_eV": 0.03, "gas's_wavenumbers_per_cm": [170, 310], "nearest_contacts_Å": "Ne···O 2.31, Ne···O 2.36, Ne···O 2.52, Ne···Zr 2.67, Ne···O 2.79, Ne···Zr 3.09", "gas's_Bader_charge": -0.04, "from_its_centre_to_the_untouched_film's_nearest_atom_Å": 1.6, "film's_largest_move_Å": "O 0.96", "film's_strain_energy_eV": 0.35, "part_of_that_which_stays_once_the_film_is_relaxed_without_the_gas_eV": 0.03, "film's_bonds_changed": {"broken": {"Zr–O": 2}, "made": {"Zr–O": 4}}, "film's_atoms_within_4_Å_of_that_centre": "O -1.74 -1.52 -0.11; O 2.01 1.05 0.67; O -0.17 1.12 -2.25; Zr 1.44 1.85 -1.29; O -0.48 -0.18 2.74; Zr -1.79 -1.68 1.87; Zr 1.38 0.76 2.66; O 2.01 -1.27 2.00; O -0.18 -2.85 1.91; O -3.23 1.05 -0.65; O 3.08 0.44 -1.58; O 0.69 2.63 2.21; Si 1.39 -2.76 1.74; Zr -3.40 -1.02 -0.98; O 2.42 -2.07 -1.86; O -2.51 2.32 1.57; O 0.61 3.63 -1.06"}}, "barrier_to_diffusion_eV": {"r²SCAN+rVV10": 0.89, "rev-vdW-DF2": 0.98, "PBE0-D3(BJ)": 1.09, "r²SCAN": 0.94}, "the_step_across_that_top_in_r²SCAN+rVV10": {"gas's_move_Å": 3.1, "film's_largest_move_Å": 0.2, "smallest_ring_found_that_the_gas_passes_through": "Zr₅O₅", "top_above_the_minima_on_its_two_sides,_at_the_relaxations'_settings_eV": [0.57, 0.56]}}, "cell 5": {"search": "The potential tried 72 windows and relaxed 17 hops among 20 sites, in 8,797 force calls. The path repeats after 11.8 Å. DFT was run at 1 of its 5 tops, and at 0 of rival paths.", "highest_top": {"energy_above_the_free_gas_eV": {"r²SCAN+rVV10": 0.77, "rev-vdW-DF2": 0.96, "PBE0-D3(BJ)": 0.9, "r²SCAN": 0.9}, "r²SCAN+rVV10": {"it_is": "a converged saddle", "zero-point_energy_above_the_free_gas's_eV": 0.03, "gas's_wavenumbers_per_cm": [190, 340], "nearest_contacts_Å": "Ne···O 2.34, Ne···O 2.34, Ne···O 2.44, Ne···O 2.44, Ne···Si 2.59, Ne···Si 2.78", "gas's_Bader_charge": -0.04, "from_its_centre_to_the_untouched_film's_nearest_atom_Å": 2.06, "film's_largest_move_Å": "O 0.33", "film's_strain_energy_eV": 0.31, "film's_bonds_changed": "none", "film's_atoms_within_4_Å_of_that_centre": "O 0.47 0.57 -2.22; O -1.07 -0.53 2.01; O 0.48 -2.34 0.51; O 0.24 2.42 -0.19; Si 0.02 -1.73 1.92; Si 0.27 2.13 -1.77; O 2.77 -0.60 -1.32; Si 1.77 -0.32 -2.57; O -0.93 -1.88 -2.50; O -3.06 -0.50 -1.45; O 1.30 -1.38 2.85; O 1.53 1.97 2.59; O -1.08 2.61 -2.55; Zr 0.99 3.44 1.35"}}, "barrier_to_diffusion_eV": {"r²SCAN+rVV10": 0.8, "rev-vdW-DF2": 0.85, "PBE0-D3(BJ)": 0.82, "r²SCAN": 0.81}, "the_step_across_that_top_in_r²SCAN+rVV10": {"gas's_move_Å": 5.2, "film's_largest_move_Å": 0.1, "smallest_ring_found_that_the_gas_passes_through": "Zr₅Si₄O₉", "top_above_the_minima_on_its_two_sides,_at_the_relaxations'_settings_eV": [0.79, 0.76]}}}, "run_times": ["r²SCAN+rVV10 relaxation and vibrations of the free gas, in VASP (1 atoms): 50 s on 16 vCPUs (AMD EPYC).", "single points in r²SCAN+rVV10, then rev-vdW-DF2, then r²SCAN, then PBE0-D3(BJ), in VASP, 16 runs (1 to 109 atoms): 209 to 3,553 s each on 16 vCPUs (AMD EPYC, Intel Xeon).", "r²SCAN+rVV10 relaxation of the film alone, in VASP, 9 runs (108 atoms): 250 to 755 s each on 16 vCPUs (AMD EPYC, Intel Xeon).", "the search for sites and paths with the learned potential PET-MAD-S 1.6, 5 runs (109 atoms): 1,418 to 2,899 s each on 16 vCPUs (AMD EPYC, Intel Xeon).", "r²SCAN+rVV10 relaxation of the gas at a site, in VASP, 18 runs (109 atoms): 180 to 710 s each on 16 vCPUs (AMD EPYC, Intel Xeon).", "r²SCAN+rVV10 search for the saddle at a top, in VASP, 21 runs (109 atoms): 432 to 3,512 s each on 16 vCPUs (AMD EPYC, Intel Xeon).", "r²SCAN+rVV10 relaxations from both sides of the highest top, in VASP, 5 runs (109 atoms): 1,369 to 1,866 s each on 16 vCPUs (AMD EPYC, Intel Xeon).", "single points in r²SCAN+rVV10, in VASP, 10 runs (108 atoms): 321 to 491 s each on 16 vCPUs (AMD EPYC, Intel Xeon).", "r²SCAN+rVV10 vibrations of the gas in the held film, in VASP, 10 runs (109 atoms): 449 to 763 s each on 16 vCPUs (AMD EPYC, Intel Xeon)."]}